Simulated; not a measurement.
{"formula": "TmPtGe2", "space_group": "Immm", "property": "optical response and colour of a metal", "method": {"name": "r²SCAN", "program": "our DFT code", "known_error": "In our tests on 21 metals, its reflectance near 633 nm missed the measured one by 4 percentage points in the median, but by 19 to 28 in copper, TiN and AuAl₂, and in an earlier test by 38 in VN."}, "notes": ["The spectrum is that of independent particles, without local fields or spin–orbit coupling. The free electrons' damping isn't calculated, but taken as 0.1 eV. The transitions between bands are smeared by 0.1 eV, and their lifetimes, which would smooth peaks and dips, are left out.", "A reflectance is a flat surface's at normal incidence, and the colour is that of its mirror reflection in daylight. They and ε are means over polarisations. The film is free-standing and has that mean ε, and the sunlight is AM1.5G. The sphere is far smaller than the wavelength, and a value for a range is a mean over photon energy.", "The 4f electrons of Tm are held in the core, so every transition from or to them is missing.", "The lowest plasmon is taken as the first energy at which ε₁ rises through zero with an ε₂ under 2, or under 5 if that zero is sharp. The strongest peak of energy loss can lie far higher. Over 8 eV ε₁ often grazes zero, so the plasmon can be many eV wide, and another zero could have counted. Its energy hasn't been tested against measurement.", "The remaining notes are on the crystal's structure and ground state.", "Tm is calculated as trivalent, with its 4f electrons held in the core, so their moment and levels are left out. Its PAW file is pslibrary's, regenerated with an added f projector that was set by agreement with VASP.", "The ground state's values with spin–orbit coupling are our DFT code's without it, plus the changes that VASP finds in r²SCAN, since our DFT code can't add it with our PAW files that hold 4f electrons in the core."], "values": {"unscreened_plasma_energy_of_free_electrons_eV": 3.47, "least_unscreened_plasma_energy_over_polarisations_eV": 2.41, "polarisation_of_plasmon_and_onset": "along a", "lowest_plasmon_eV": 16.95, "interband_onset_eV": null, "reflectance_percent": {"450 nm": 48, "550 nm": 48, "633 nm": 49, "650 nm": 50}, "permittivity_at_633_nm": {"ε1": 6.6, "ε2": 20}, "interband_ε2": {"0.5 eV": 32, "0.75 eV": 25, "1 eV": 23, "1.25 eV": 16, "1.5 eV": 18, "2 eV": 19, "3 eV": 15, "5 eV": 10}, "colour_CIELAB": {"L*": 75, "a*": 0, "b*": 0, "C*": 0}, "sunlight_absorbed_by_an_opaque_piece_percent": 49, "daylight_through_a_10_nm_film_percent": 24, "width_of_hyperbolic_range_eV": 0.0, "absorption_of_a_small_sphere_in_water_um2_per_um3": {"400 to 700 nm": 12, "700 to 1350 nm": 5.9}, "mean_interband_ε2_from_800_to_2500_nm": 21}, "structure": {"cell": {"a": 4.26, "b": 8.65, "c": 16.396}, "sites": [["Tm", "4g", 0, 0.2357, 0], ["Tm", "4i", 0, 0, 0.1996], ["Pt", "8l", 0, 0.2481, 0.3529], ["Ge", "4i", 0, 0, 0.4281], ["Ge", "4j", 0.5, 0, 0.0735], ["Ge", "8l", 0, 0.3497, 0.2029]], "relaxed_in": "r²SCAN", "starting_structure": "a calculated one from the Materials Project"}, "ground_state": {"method": "r²SCAN", "program": "our DFT code", "energy_above_hull_meV_per_atom": 38, "magnetic_order_without_4f_moments": "none"}, "notes_on_the_results": {"notes": ["The free electrons' plasma energy is 3.47 eV (4.3 along a, 2.4 along b and 3.4 along c). The plasmon is given for light polarised along a, where the crystal conducts best. That polarisation's ε₁ first rises through zero at 1.24 eV, but with an ε₂ of 11 that is too damped to count as a plasmon. The lowest zero that is sharp, or has little loss, is the plasmon at 16.95 eV.", "Up to 8 eV, the mean ε₂ of the transitions between bands has a local peak of 21 at 1.8 eV. For light polarised along a, the ε₂ of the transitions between bands is already over 1 at 0.3 eV, the lowest energy that is looked at, so no onset is given. A clear window, in which it stays under 1 just above the plasmon, is looked for only where the plasmon lies under 5 eV.", "At 633 nm, by axis, ε is 9.7 + 14i along a, 7.6 + 23i along b and 2.5 + 22i along c. Depending on the polarisation, it reflects 42% along a, 52% along b and 54% along c, a contrast of 12 points.", "Between 0.5 and 5 eV, a small sphere of it in water absorbs with its most prominent peak at 1.22 eV, where its cross-section for each volume is 7.0 μm² per μm³ and ε is −0.45 + 11i for the polarisation that absorbs most. By 5 eV that cross-section has risen further, to 50. The sphere's plasmon needs ε₁ near −3.5 and a small ε₂.", "From 0.49 eV to 1.23 eV, ε₁ is negative for one polarisation and positive for another, and that is the widest of several such stretches. But to count as hyperbolic it has to be larger in size than ε₂ in both, and no such range is 0.05 eV wide. Within that stretch it comes nearest at 0.72 eV, where ε is −21 + 21i along a, 20 + 21i along b and −11 + 42i along c."]}, "run_times": {"this_property": ["Our DFT code, r²SCAN single point with independent-particle optics (16 atoms, 225 k-points, 244 bands, k·p interpolation between the k-points): 98 s on 16 vCPUs (AMD EPYC)."]}}